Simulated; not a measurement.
{"formula": "LiMn3(PO4)3", "space_group": "C2/c", "property": "Bader charges", "method": {"name": "r²SCAN+U (U = 1.7 eV on Mn), with Bader's analysis of the density", "program": "our DFT code", "known_error": "In our tests on over 100 crystals, our DFT code's and VASP's mean charges of an element differed by 0.01 e in the median, and by about 0.3 e at most, in perchlorates, where our DFT code's match a calculation with all the electrons."}, "notes": ["Sites are numbered by element in the order of the structure's list, and are given only where an element's atoms differ by 0.05 e or more.", "A Bader charge is not an oxidation state: in a salt it's usually smaller, and in an alloy it also counts how the atoms share the space.", "Our own script averages the atoms' charges, and gives any maximum of the density on a bond between two like atoms of a non-metal or metalloid to those atoms.", "The remaining notes are on the crystal's structure and ground state.", "In our tests on oxides of divalent Mn or Ni, the gap in r²SCAN with a U was mostly too narrow, by up to 1.8 eV.", "r²SCAN+U can choose the wrong magnetic order, or give one to a crystal that really has none."], "caution": "The crystal's structure or ground state is in some doubt; see the notes after the results.", "values": {"mean_charges_e": {"Li": 0.93, "Mn": 1.83, "P": 3.88, "O": -1.5}, "charges_of_unlike_sites_e": {"Mn1": 1.62, "Mn2": 1.93, "O1": -1.5, "O2": -1.5, "O3": -1.58, "O4": -1.53, "O5": -1.45, "O6": -1.46}, "mean_basin_volumes_Å3": {"Li": 3.7, "Mn": 8.9, "P": 2.7, "O": 14.3}}, "structure": {"cell": {"a": 12.242, "b": 11.971, "c": 6.628, "beta": 117.39}, "sites": [["Li", "4a", 0, 0, 0], ["Mn", "4e", 0, 0.2441, 0.25], ["Mn", "8f", 0.2286, 0.3405, 0.152], ["P", "4e", 0, 0.7846, 0.25], ["P", "8f", 0.2457, 0.3928, 0.6376], ["O", "8f", 0.0523, 0.2877, 0.9663], ["O", "8f", 0.0942, 0.1345, 0.7308], ["O", "8f", 0.1179, 0.0992, 0.2973], ["O", "8f", 0.1698, 0.3362, 0.4063], ["O", "8f", 0.1906, 0.4927, 0.1372], ["O", "8f", 0.2296, 0.3173, 0.8166]], "relaxed_in": "r²SCAN+U (U = 1.7 eV on Mn)", "starting_structure": "a calculated one from the Materials Project"}, "ground_state": {"method": "r²SCAN+U", "program": "our DFT code", "energy_above_hull_meV_per_atom": 19, "magnetic_order": "ferromagnetic", "kind_of_order_is_decided_in_this_method": false}, "notes_on_the_results": {"notes": ["The basins leave out 3% of the cell, where the density is under 0.001 electrons per bohr³.", "The remaining notes are on the crystal's structure and ground state.", "The magnetic order is undecided, since the lowest states are too close to rank with confidence.", "The gap depends on the order: in r²SCAN+U and on the same k-points, another state, with a net moment of 8.0 μB per formula unit, has a gap that is 0.07 eV wider."]}, "run_times": {"this_property": ["Our DFT code, r²SCAN+U single point with Bader charges (38 atoms, 96 k-points, spin-polarised): 2.2 min on 16 vCPUs (Intel Xeon)."]}}